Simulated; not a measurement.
{"fragment": "Mo((CH3)3CN)(N(CH3)2)2", "formula": "MoC8H21N3", "face": "Mo(110)", "about": "Part of a network of reactions for the thermal atomic layer deposition of Mo on itself. The slab was cut from the crystal at rev-vdW-DF2's lattice (a = 3.149 Å), and is 6.7 Å thick, with its lowest 50% of atoms held. In rev-vdW-DF2's tests of this slab with Cl, CO and an adatom, a finer k-mesh than the energies' moved an energy of adsorption by up to 0.03 eV (1.5%), a wider cell (where the site was the same) by 0.02 eV (0.8%), and more held layers by 0.02 eV (0.9%), where the percentages are of those energies' mean size. ", "method": "Plane-wave PAW DFT. rev-vdW-DF2 made the structures and vibrations, from starts that learned potentials proposed, and r²SCAN+rVV10, optB88-vdW and RPBE are single points on those structures. optB88-vdW is close kin to rev-vdW-DF2, so their agreement shows little, and RPBE has no dispersion, so it binds large fragments too weakly. A star marks what is adsorbed. Each fragment is alone in its cell on a clean face, where a film that grows is crowded and rough. Energies are electronic, with no zero-point energy unless they say so. The slab is Mo100, with its lowest 50 atoms held, in a cell of 1.75 nm² by 25 Å, with a dipole correction. Its k-mesh is 2×2 shifted for structures and 3×3 for energies, which are extrapolated from a Gaussian smearing of 0.2 eV. Each energy had a search for lower electronic states. rev-vdW-DF2's also tested for a magnet, and the other methods have spin only where it found one. Free molecules and solids were relaxed in rev-vdW-DF2 too, in cells and meshes of their own, and each method has one cutoff for them and the slab. Atoms count as bonded within 1.22 times the sum of their covalent radii plus 0.1 Å, and hollows of different stacking aren't told apart. Wavenumbers are with the slab held still, so by the reduced mass the stretch of a bond to one of its atoms is too low, by up to about half where that atom is much the lighter.", "search": "The learned potential PET-MAD relaxed 64 starts, which were made by docking it at random sites. It then tried 32 changes to the lowest. Another learned potential relaxed 96 more starts. DFT relaxed 4 of the proposed structures.", "known_errors": ["Against 9 binding energies of H, O and small molecules on Ru, Rh and Ir, derived from measurements, the mean absolute error was 0.33 eV (29% of the mean size) in rev-vdW-DF2, 0.49 (43%) in r²SCAN+rVV10, 0.33 (29%) in optB88-vdW and 0.29 (25%) in RPBE. In rev-vdW-DF2, all of them were too strong. RPBE's error is mostly that of NH₃ and two alkanes, which it binds too weakly or not at all. In rev-vdW-DF2, 7 differences between them of over 0.2 eV (0.61 on average) were 25% off, and 100% had the right sign. So rev-vdW-DF2 missed our pass mark (0.2 eV and 25%, with differences under 50% off and 85% right in sign). Trends between faces are barely tested. No measured case had a halogen, a precursor or a large ligand, or was on Mo or a compound.", "In all 26 whole reactions that were checked against tabulated enthalpies (of metal halides, carbonyls and RuO₄), all four methods put the way from the gaseous precursor to the film too far uphill, by a mean 1.6 to 1.9 eV a molecule (47% to 57% of the mean size). Their spread doesn't show this error, and how it's shared among the steps is unknown.", "A random 75 early fragments were searched again, about three times as hard and from another seed. In rev-vdW-DF2 that found a state over 0.1 eV lower (3% of a mean formation energy) in 6 of them, by at most 0.8 eV. The larger ones among them had had about 50 to 65 starts on PET-MAD, where later ones have 112."], "first_starts_that_became_something_else_on_PET-MAD": {"Mo(N(CH3)2)2* + (CH3)3CN*": 1}, "formation_energy_eV": {"reaction": "Mo(solid) + 8 CH4(g) + 3 NH3(g) → Mo((CH3)3CN)(N(CH3)2)2* + 10 H2(g)", "rev-vdW-DF2": 3.47, "r²SCAN+rVV10": 4.04, "optB88-vdW": 3.19, "RPBE": 7.73, "range": "4.54 eV, 99% of their mean size (0.85 eV without RPBE)", "signs": "agree"}, "in_rev-vdW-DF2": {"bonded": "Mo to 4 Mo; C to 1 Mo; N to 2 Mo; N to 1 Mo", "bonds_to_the_slab_Å": {"Mo1–Mo(s)": [2.4, 2.88, 2.89, 3.15], "C11–Mo(s)": [2.62], "N15–Mo(s)": [2.14, 2.24], "N29–Mo(s)": [2.21]}, "own_bonds_Å": {"C2–C6": 1.53, "C6–C7": 1.54, "C6–C11": 1.52, "Mo1–N15": 1.99, "C6–N15": 1.5, "Mo1–N20": 2.0, "C16–N20": 1.46, "N20–C21": 1.46, "Mo1–N29": 2.14, "C25–N29": 1.47, "N29–C30": 1.47}, "bader_charge_e": -0.77, "bader_charges_e": {"Mo1": 1.15, "C2": 0.01, "C6": 0.33, "C7": 0.01, "C11": -0.09, "N15": -1.21, "C16": 0.33, "N20": -1.06, "C21": 0.33, "C25": 0.29, "N29": -1.09, "C30": 0.29}, "work_function_eV": {"clean": 4.84, "with_it": 3.82}, "d_band_centre_of_the_bonded_atoms_when_clean_eV": -0.2, "largest_move_of_a_slab_atom_Å": 0.18, "wavenumbers_cm-1": "53 60 66 73 92 102 112 122 153 167 180 183 192 209 215 233 243 249 252 276 287 290 304 311 325 333 352 378 401 432 488 492 511 528 603 764 870 887 892 897 921 931 977 991 1001 1013 1047 1049 1095 1096 1099 1114 1135 1175 1193 1199 1205 1277 1336 1349 1358 1369 1375 1391 1394 1397 1398 1409 1418 1421 1424 1428 1431 1434 1437 1440 1449 1461 2642 2737 2758 2848 2861 2868 2892 2896 2902 2908 2920 2933 2938 2961 2988 2992 3002 3003 3012 3017 3022", "poses_and_their_eV_above_it_on_the_structures_mesh": [["Mo to 4 Mo; C to 1 Mo; N to 2 Mo; N to 1 Mo", 0.0], ["Mo to 4 Mo; N to 2 Mo; N to 1 Mo (×2)", 0.36]], "structure_Å": "Mo1 0.00 0.00 2.11; C2 1.66 -2.75 3.76; H3 1.86 -1.71 4.07; H4 2.48 -3.06 3.09; H5 1.67 -3.39 4.65; C6 0.31 -2.85 3.04; C7 -0.84 -2.45 3.98; H8 -0.86 -3.12 4.85; H9 -0.72 -1.43 4.35; H10 -1.81 -2.53 3.46; C11 0.06 -4.29 2.63; H12 -0.94 -4.39 2.13; H13 0.02 -4.98 3.49; H14 0.90 -4.69 1.99; N15 0.33 -1.94 1.84; C16 0.45 0.89 4.99; H17 0.49 1.94 5.33; H18 1.02 0.28 5.73; H19 -0.60 0.56 5.03; N20 1.01 0.75 3.66; C21 2.37 1.27 3.65; H22 2.84 1.12 2.66; H23 2.99 0.75 4.41; H24 2.39 2.35 3.88; C25 -2.91 0.38 3.11; H26 -3.02 -0.66 2.78; H27 -2.70 0.41 4.20; H28 -3.88 0.90 2.95; N29 -1.85 1.06 2.35; C30 -1.73 2.43 2.86; H31 -2.62 3.04 2.57; H32 -1.68 2.44 3.96; H33 -0.82 2.93 2.47; Mo(s) -1.96 0.80 0.16; Mo(s) -1.06 -1.78 0.09; Mo(s) 0.83 0.84 0.02; Mo(s) 1.68 -1.84 0.18; Mo(s) -0.11 -4.44 0.02"}, "run_times": ["a search for a fragment's poses with the learned potential PET-MAD (133 atoms): 343 s on 16 vCPUs (AMD EPYC).", "relaxations with a learned potential, and not DFT (133 atoms): 22 s on one shared H100.", "rev-vdW-DF2 relaxation of a slab, 5 runs (100 to 133 atoms): 112 to 789 s each on 16 vCPUs (AMD EPYC).", "rev-vdW-DF2 single point on a slab, with a search for lower electronic states, 3 runs (100 to 133 atoms): 64 to 610 s each on 16 vCPUs (AMD EPYC).", "r²SCAN+rVV10 single point on a slab, with a search for lower electronic states, 2 runs (100 to 133 atoms): 253 to 282 s each on 16 vCPUs (AMD EPYC).", "optB88-vdW single point on a slab, with a search for lower electronic states, 2 runs (100 to 133 atoms): 78 to 97 s each on 16 vCPUs (AMD EPYC).", "RPBE single point on a slab, with a search for lower electronic states, 2 runs (100 to 133 atoms): 63 to 82 s each on 16 vCPUs (AMD EPYC).", "rev-vdW-DF2 force constants of an adsorbate by finite differences in the DFT code, 6 runs (133 atoms): 981 to 1,512 s each on 16 vCPUs (AMD EPYC)."]}